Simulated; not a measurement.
{"formula": "LaNiRhGa2", "space_group": "P4/nmm", "property": "relaxed structure and formation energy", "method": {"name": "r²SCAN", "program": "dft", "known_error": "On alloys and other crystals with few anions or none in our tests, it missed measured formation enthalpies by 0.05 eV per atom and volumes by 1.5% on average. Its competing phases and elements may have used any of our builds. Put on one zero, their energies agreed within 0.13 meV per atom in nine of ten, but about one magnetic run in fifty ended in another state."}, "notes": ["A learned potential took the relaxation's first steps, and DFT finished it. No distortion of lower symmetry was looked for, except any that an order of spins or orbitals brings, so the crystal may be unstable against one.", "The hull is built from a list of measured and predicted phases of these elements, in the same method. Most of those were relaxed by a learned potential and then loosely by DFT, which in a few left the potential's cell as it was.", "In our tests the cohesive energies of 22 transition metals missed by 0.4 eV per atom on average, and a compound carries its elements' errors in proportion.", "The states at the Fermi level are averaged over about 0.1 eV.", "A label such as Ga1 counts that element's sites, in the structure's order.", "The formation energy is relative to double hcp La, ferromagnetic fcc Ni, fcc Rh and α-Ga."], "values": {"formation_energy_eV_per_atom": -0.703, "energy_above_hull_meV_per_atom": 42, "cohesive_energy_eV_per_atom": 4.64, "band_gap_eV": 0.0, "states_at_fermi_level_per_eV_per_atom": 0.64, "unenhanced_sommerfeld_coefficient_mJ_per_K2_per_mol_of_atoms": 1.52, "density_g_per_cm3": 8.03, "volume_Å3_per_atom": 18.19, "magnetic_order": "none", "dimensions_of_bonding": 3, "is_polar": false, "nearest_neighbours_Å": {"Ni–Ga": 2.4, "Rh–Ga": 2.52, "La–Ni": 3.19}, "neighbours": {"La": "4 Ni at 3.19 Å, 4 Rh at 3.28 Å and 9 Ga (4 at 3.29, 4 at 3.37 and 1 at 3.44 Å)", "Ni": "4 Ga at 2.40 Å, 4 Ni at 3.03 Å and 4 La at 3.19 Å", "Rh": "5 Ga (4 at 2.52 and 1 at 2.54 Å) and 4 La at 3.28 Å", "Ga1": "4 Rh at 2.52 Å, 4 Ga at 3.03 Å and 4 La at 3.37 Å", "Ga2": "4 Ni at 2.40 Å, 1 Rh at 2.54 Å and 5 La (4 at 3.29 and 1 at 3.44 Å)"}, "lowest_mixture_of_other_formulas": [{"formula": "LaRh2Ga2", "space_group": "I4/mmm", "share_of_atoms": 0.5, "formation_energy_eV_per_atom": -0.9, "structure_is_from": "OQMD"}, {"formula": "LaNiGa2", "space_group": "Cmmm", "share_of_atoms": 0.2, "formation_energy_eV_per_atom": -0.672, "structure_is_from": "the Materials Project"}, {"formula": "LaNi2Ga3", "space_group": "Cmcm", "share_of_atoms": 0.15, "formation_energy_eV_per_atom": -0.612, "structure_is_by_analogy": true}, {"formula": "LaNi4Ga", "space_group": "Cmmm", "share_of_atoms": 0.15, "formation_energy_eV_per_atom": -0.408, "structure_is_by_analogy": true}], "energy_above_that_mixture_meV_per_atom": 34}, "structure": {"origin_choice": 2, "cell": {"a": 4.283, "c": 9.916}, "sites": [["La", "2c", 0.25, 0.25, 0.2381], ["Ni", "2a", 0.75, 0.25, 0], ["Rh", "2c", 0.25, 0.25, 0.6344], ["Ga", "2b", 0.75, 0.25, 0.5], ["Ga", "2c", 0.25, 0.25, 0.8909]], "relaxed_in": "r²SCAN", "before_relaxation": {"source": "a calculated one from the Open Quantum Materials Database", "space_group": "P4/nmm", "origin_choice": 2, "cell": {"a": 4.318, "c": 9.869}, "sites": [["La", "2c", 0.25, 0.25, 0.2378], ["Ni", "2a", 0.75, 0.25, 0], ["Rh", "2c", 0.25, 0.25, 0.635], ["Ga", "2b", 0.75, 0.25, 0.5], ["Ga", "2c", 0.25, 0.25, 0.8903]]}}, "notes_on_the_results": {"notes": ["The crystal lies 42 meV per atom above another structure of this formula, one from OQMD in space group P4/nmm too but with its atoms arranged differently. That structure has a formation energy of −0.745 eV per atom and 17.9 Å³ per atom, and is listed with 10 atoms in its primitive cell. On its own mesh of k-points, that structure's gap is zero in r²SCAN.", "No lower state came from starting with parallel or opposed spins."]}, "run_times": {"relaxation_and_ground_state": ["The learned potential PET-OMat, first guess at the structure, which DFT may not use (10 atoms): 9 s on 4 vCPUs (Intel Xeon).", "r²SCAN single point, 9 runs (10 atoms): from 10 s (196 k-points, light settings) to 29 s (192 k-points, spin-polarised, light settings) on 4 vCPUs (Intel Xeon), summing to 3.0 min.", "r²SCAN single point, 3 runs (20 atoms, spin-polarised, light settings): from 18 s (100 k-points) to 33 s (96 k-points) on 16 vCPUs (Intel Xeon), summing to 74 s.", "r²SCAN relaxation (10 atoms, 196 k-points, 5 steps): 32 s on 4 vCPUs (Intel Xeon).", "r²SCAN single point with band energies (10 atoms, 256 k-points, bands at 126 k-points): 14 s on 16 vCPUs (Intel Xeon).", "Together these used 38 vCPU-minutes."]}}